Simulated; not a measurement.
{"formula": "Tl2CdSnTe4", "space_group": "I-42m", "property": "surface energy and band edges", "of": {"face": "(1 0 0)", "termination": "2 Te, with Tl2CdSn at 1.54 Å beneath it as cut"}, "method": {"name": "r²SCAN+rVV10 on a slab, with HSE06 for the band edges that are marked so", "program": "dft", "known_error": "In our tests on ten faces, ionisation energies were on average 0.4 eV off in HSE06 and 0.8 in r²SCAN, and up to 1.1 and 1.7 too low (MgO), and seven faces' affinities 0.3 and 0.4 eV off on average, and up to 0.9 and 1.2; the surface energy is untested."}, "notes": ["The cut breaks 13.0 Tl–Te (3.57 to 3.64 Å) bonds per nm², for the two new faces together.", "The slab is bare and stoichiometric. A learned potential (PET-OMat) chose its cut and starting positions, from which r²SCAN+rVV10 relaxed it, with its middle held. A reconstruction may have been missed.", "The remaining notes are on the crystal's structure and ground state.", "Without spin–orbit coupling, a narrow gap in r²SCAN+rVV10 of a compound of Sb, Te, Hg or Tl can be too wide as well as too narrow."], "values": {"surface_energy_J_per_m2": 0.32, "ionisation_energy_eV": 5.33, "electron_affinity_eV": 4.8, "ionisation_energy_hse06_eV": 5.42, "electron_affinity_hse06_eV": 4.65, "gap_at_face_eV": 0.53, "tensile_surface_stress_averaged_over_directions_N_per_m": 0.3, "outer_atoms_move_out_from_slab_middle_A": {"Te": 0.01}}, "structure": {"cell": {"a": 8.507, "c": 7.221}, "sites": [["Tl", "4c", 0, 0.5, 0], ["Cd", "2a", 0, 0, 0], ["Sn", "2b", 0, 0, 0.5], ["Te", "8i", 0.1807, 0.1807, 0.2595]], "relaxed_in": "r²SCAN+rVV10", "starting_structure": "a measured one from the Crystallography Open Database", "slab": {"atoms": 40, "thickness_A": 21.3, "surface_cell": {"a": 7.22, "b": 8.51, "gamma": 90.0}}}, "ground_state": {"method": "r²SCAN+rVV10", "program": "dft", "energy_above_hull_meV_per_atom": 0, "magnetic_order": "none"}, "notes_on_the_results": {"notes": ["The values leave out spin–orbit coupling, which takes the crystal's gap from 0.53 to 0.46 eV, and can move both band edges."]}, "run_times": {"this_property": ["The learned potential PET-OMat, first guess at the structure, which DFT may not use (8 atoms): 10 s on 4 vCPUs (AMD EPYC).", "The learned potential PET-OMat, screening and relaxations of candidate slabs, 4 runs (at most 128 atoms): from 41 s (1 face) to 3.3 min (12 faces) on 16 vCPUs (Intel Xeon), summing to 6.8 min.", "r²SCAN+rVV10 relaxation in a fixed cell, 3 runs (cell with vacuum): from 43 s (24 atoms, 12 k-points, 5 steps) to 3.8 min (40 atoms, 12 k-points, 4 steps) on 4 vCPUs, summing to 7.9 min.", "r²SCAN+rVV10 relaxation in a fixed cell (32 atoms, 16 k-points, cell with vacuum, 4 steps): 6 s on one H100 GPU.", "r²SCAN+rVV10 single point, 11 runs: from 10 s (8 atoms, 128 k-points) to 3.9 min (40 atoms, 16 k-points, cell with vacuum) on 4 vCPUs, summing to 18 min.", "r²SCAN+rVV10 single point, 7 runs: from 17 s (24 atoms, 9 k-points, cell with vacuum) to 5.8 min (48 atoms, 40 k-points, cell with vacuum) on 16 vCPUs, summing to 17 min.", "r²SCAN+rVV10 single point with band energies (40 atoms, 16 k-points, bands at 16 k-points, cell with vacuum): 83 s on 16 vCPUs (Intel Xeon).", "r²SCAN+rVV10 single point with band energies, 2 runs: 12 s (8 atoms, 4×4×4 k-mesh, bands at 1 k-point) and 3.5 min (32 atoms, 16 k-points, bands at 20 k-points, cell with vacuum) on 4 vCPUs (Intel Xeon).", "HSE06 single point with band energies (8 atoms, 4×4×4 k-mesh, bands at 5 k-points): 63 s on 16 vCPUs (AMD EPYC).", "HSE06 single point, 2 runs (24 atoms, cell with vacuum): 81 s (6 k-points) and 2.0 min (9 k-points) on 16 vCPUs (Intel Xeon).", "Together these used 9.9 vCPU-hours and 6 s of an H100.", "These runs were for 5 cuts of its faces together."]}}